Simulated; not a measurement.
{"formula": "YCrSi2", "space_group": "Cmcm", "property": "orbital make-up of the electronic states", "method": {"name": "r²SCAN, with Löwdin's projections of the states", "program": "our DFT code", "known_error": "In our tests on 61 crystals, our DFT code and VASP agreed within 0.05 eV on a centre and 1 point on a share nine times in ten, but another choice of orbitals often changes a share by 10 to 60% of itself, and typically moves a centre by 0.1 eV, or by 0.3 for an early metal's d and 0.7 for a metal's p."}, "notes": ["Our DFT code projects the states on free atoms' orbitals, made orthogonal by Löwdin's method, and our own script averages over energy, so counts and shares are approximate.", "A shell's centre is the mean energy of the middle 80% of its filled states, over all its element's atoms, and its marks are the means around their 10% and 90% points. Its count includes its share of the bonds, so a formally empty shell has one too.", "Energies are from the Fermi level, and states are counted down to −17 eV. A shell may have gaps between its marks, so its centre is a mean and needn't be a level. Weight in a distant band can pull a mark far out, and the centre too.", "Densities of states are of both spins, and are converged to about 5%, except beside narrow peaks and in dips. Those at the Fermi level are averaged over about 0.1 eV, so beside a steep edge they take in its tail.", "The rest of the states lies in shells that aren't named, such as most elements' outer s, or in no orbital, as between the atoms. Most metals' empty p shells aren't projected on, so their neighbours' counts and shares take in part of that weight.", "The d shell of Y is wide enough to take in part of the neighbours' states, so its weight in the filled states and at the Fermi level can be too high.", "The remaining notes are on the crystal's structure and ground state.", "r²SCAN puts the magnetic metals Cr, Fe and Co too low in energy beside many of their compounds, so one that has been made can seem unstable, most of all where that element is among its competing phases.", "r²SCAN can give a metal moments that are too large, or that the real one lacks, and can choose the wrong order."], "caution": "The crystal's structure or ground state is in some doubt; see the notes after the results.", "structure": {"cell": {"a": 4.013, "b": 17.446, "c": 4.049}, "sites": [["Y", "4c", 0, 0.0984, 0.25], ["Cr", "4c", 0, 0.7491, 0.25], ["Si", "4c", 0, 0.3322, 0.25], ["Si", "4c", 0, 0.4673, 0.25]], "relaxed_in": "r²SCAN", "starting_structure": "a guess, made by putting other elements into a known structure and scaling its cell"}, "values": {"filled_shells": {"Y 4d": {"electrons_per_atom": 2.2, "centre_eV": -2.9, "lower_mark_eV": -8.3, "upper_mark_eV": -0.7}, "Cr 3d": {"electrons_per_atom": 5.1, "centre_eV": -2.31, "lower_mark_eV": -4.3, "upper_mark_eV": -0.9}, "Si 3p": {"electrons_per_atom": 3.0, "centre_eV": -3.92, "lower_mark_eV": -7.7, "upper_mark_eV": -1.5}}, "states_at_the_fermi_level_per_eV_per_atom": 0.28, "mean_states_per_eV_per_atom_in_ranges_from_the_fermi_level": {"−1.5 to 0 eV": 0.42, "−0.3 to 0 eV": 0.24, "0 to 0.3 eV": 0.46, "0 to 1.5 eV": 0.56}, "shares_at_the_fermi_level_percent": {"Cr 3d": 42, "Si 3p": 25, "Y 4d": 19, "the rest": 15}, "states_at_the_fermi_level_per_eV_per_atom_of_its_element": {"Y 4d": 0.21, "Cr 3d": 0.46, "Si 3p": 0.14}}, "ground_state": {"method": "r²SCAN", "program": "our DFT code", "energy_above_hull_meV_per_atom": 27, "magnetic_order": "antiferromagnetic"}, "notes_on_the_results": {"notes": ["Within 1.5 eV of the Fermi level the density of states, per eV and atom and averaged over about 0.1 eV, is highest (0.79) at the upper end of that range. Within 1.5 eV of the Fermi level it is lowest (0.24) at −0.10 eV.", "The remaining notes are on the crystal's structure and ground state.", "The crystal's relaxation moved far from the starting structure."]}, "run_times": {"this_property": ["Our DFT code, r²SCAN single point with density of states (16 atoms, 243 k-points, 1,024-point k-mesh for the density of states, spin-polarised): 49 s on 16 vCPUs (AMD EPYC)."]}}